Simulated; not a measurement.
{"formula": "Ba2Ag2Ga3", "space_group": "C2/m", "property": "optical response and colour of a metal", "method": {"name": "r²SCAN", "program": "dft", "known_error": "In our tests on 21 metals, its reflectance near 633 nm missed the measured one by 4 percentage points in the median, but by 19 to 28 in copper, TiN and AuAl₂, and in an earlier test by 38 in VN."}, "notes": ["The spectrum is that of independent particles, without local fields or spin–orbit coupling. The free electrons' damping isn't calculated, but taken as 0.1 eV. The transitions between bands are smeared by 0.1 eV, and their lifetimes, which would smooth peaks and dips, are left out.", "A reflectance is a flat surface's at normal incidence, and the colour is that of its mirror reflection in daylight. They and ε are means over polarisations. The film is free-standing and has that mean ε, and the sunlight is AM1.5G. The sphere is far smaller than the wavelength, and a value for a range is a mean over photon energy.", "r²SCAN puts the filled d bands of Ag too high, so any transitions from them begin too low, in a true metal by some tenths of an eV.", "The lowest plasmon is taken as the first energy at which ε₁ rises through zero with an ε₂ under 2, or under 5 if that zero is sharp. The strongest peak of energy loss can lie far higher. Over 8 eV ε₁ often grazes zero, so the plasmon can be many eV wide, and another zero could have counted. Its energy hasn't been tested against measurement."], "values": {"unscreened_plasma_energy_of_free_electrons_eV": 3.42, "least_unscreened_plasma_energy_over_polarisations_eV": 3.11, "polarisation_of_plasmon_and_onset": "in the direction in which the crystal conducts best", "lowest_plasmon_eV": 9.93, "interband_onset_eV": null, "reflectance_percent": {"450 nm": 51, "550 nm": 56, "633 nm": 56, "650 nm": 57}, "permittivity_at_633_nm": {"ε1": -4.1, "ε2": 17}, "interband_ε2": {"0.5 eV": 43, "0.75 eV": 41, "1 eV": 35, "1.25 eV": 26, "1.5 eV": 22, "2 eV": 17, "3 eV": 9.5, "5 eV": 4.6}, "plasmonic_quality_−ε1/ε2_at_633_nm": 0.24, "colour_CIELAB": {"L*": 79, "a*": -2, "b*": 3, "C*": 4}, "sunlight_absorbed_by_an_opaque_piece_percent": 41, "daylight_through_a_10_nm_film_percent": 27, "width_of_hyperbolic_range_eV": 0.0, "absorption_of_a_small_sphere_in_water_um2_per_um3": {"400 to 700 nm": 20, "700 to 1350 nm": 5.7}, "mean_interband_ε2_from_800_to_2500_nm": 33}, "structure": {"cell": {"a": 11.345, "b": 4.927, "c": 6.842, "beta": 109.05}, "sites": [["Ba", "4i", 0.3517, 0, 0.2064], ["Ag", "4i", 0.3285, 0, 0.667], ["Ga", "2a", 0, 0, 0], ["Ga", "4i", 0.0815, 0, 0.3919]], "relaxed_in": "r²SCAN", "starting_structure": "a calculated one from the Alexandria database"}, "ground_state": {"method": "r²SCAN", "program": "dft", "energy_above_hull_meV_per_atom": 123, "magnetic_order": "none"}, "notes_on_the_results": {"notes": ["The free electrons' plasma energy is 3.42 eV (3.8 at 45° from c, 3.3 along b and 3.1 at 26° from a). The plasmon is given for light polarised in the direction in which the crystal conducts best. That polarisation's ε₁ first rises through zero at 0.67 eV, but with an ε₂ of 55 that is too damped to count as a plasmon. The lowest zero that is sharp, or has little loss, is the plasmon at 9.93 eV.", "For light polarised in the direction in which the crystal conducts best, the ε₂ of the transitions between bands is already over 1 at 0.3 eV, the lowest energy that is looked at, so no onset is given. A clear window, in which it stays under 1 just above the plasmon, is looked for only where the plasmon lies under 5 eV.", "At 633 nm, by axis, ε is −6.6 + 25i at 9° from c, −4.1 + 12i nearly perpendicular to the bc plane and −1.6 + 15i along b. Depending on the polarisation, the reflectance runs from 51 to 62%, a contrast of 11 points.", "The absorption of a small sphere of it in water has no strong, clear peak between 0.5 and 5 eV, but rises to 110 μm² per μm³ by 5 eV. The sphere's plasmon needs ε₁ near −3.5 and a small ε₂.", "From 0.65 eV to 1.06 eV, ε₁ is negative for one polarisation and positive for another, and that is the widest of several such stretches. But to count as hyperbolic it has to be larger in size than ε₂ in both, and no such range is 0.05 eV wide. Within that stretch it comes nearest at 0.80 eV, where ε is −12 + 31i along b and 7.3 + 42i at 3° from a."]}, "run_times": {"this_property": ["r²SCAN single point with independent-particle optics (7 atoms, 360 k-points, 180-point k-mesh for the optics, 111 bands, k·p interpolation between the k-points): 4.1 min on 4 vCPUs (Intel Xeon)."]}}